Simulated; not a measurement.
{"formula": "MnCo2InC", "space_group": "P4/mmm", "property": "magnetocrystalline anisotropy and orbital moments", "method": {"name": "r²SCAN with spin–orbit coupling, in the projected form, by second variation, summed by tetrahedra, without the spins' canting", "program": "dft", "known_error": "On 20 ferromagnetic metals in our tests, given their measured structures and orders, it had the measured easy direction for 16 and the anisotropy constant within a factor of two for 10, but another order can reverse its sign. r²SCAN has no unique form for spins that can tilt. On 60 random magnets with small cells, in the DFT code but with smearing, older PAW data and coarser k-meshes, the spin–orbit part in its multicollinear form, which we trust less, differed from the projected form's by a median of 21%, and had the other sign for 6."}, "notes": ["The anisotropy is for 0 K, and includes the dipolar energy. We haven't tested the orbital moments against measurements.", "The remaining notes are on the crystal's structure and ground state.", "r²SCAN puts the magnetic metals Cr, Fe and Co too low in energy beside many of their compounds, so one that has been made can seem unstable, most of all where that element is among its competing phases.", "r²SCAN can give a metal moments that are too large, or that the real one lacks, and can choose the wrong order."], "caution": "Some of these results are doubtful; see the notes after them.", "structure": {"cell": {"a": 3.916, "c": 3.938}, "sites": [["Mn", "1a", 0, 0, 0], ["Co", "2e", 0, 0.5, 0.5], ["In", "1c", 0.5, 0.5, 0], ["C", "1b", 0, 0, 0.5]], "relaxed_in": "r²SCAN", "starting_structure": "a calculated one from the Alexandria database"}, "values": {"anisotropy_constant_MJ_per_m3": 0.19, "anisotropy_energy_meV_per_magnetic_atom": 0.024, "easy_axis": "[1 1 0.85]", "hard_axis": "[−0.43 −0.43 1]", "direction_is_clear_of_the_k_point_error": true, "orbital_moments_μB": {"spins along [1 1 0.85]": {"Mn": 0.013, "Co": 0.059}, "spins along [1 −1 0]": {"Mn": 0.014, "Co": 0.069}}}, "ground_state": {"method": "r²SCAN", "program": "dft", "energy_above_hull_meV_per_atom": 140, "magnetic_order": "antiferromagnetic", "kind_of_order_is_decided_in_this_method": false}, "notes_on_the_results": {"notes": ["In the calculated order, spins are opposed in half of the Co–Co pairs at 2.77 Å and in half of the Co–Mn pairs at 2.78 Å. The real crystal's pattern can be another.", "Spin–orbit coupling is added to the collinear state by second variation. In r²SCAN the spin moments within atomic spheres are Mn ±2.64, Co ±1.43 μB. The magnetic atoms are taken to be those of Mn and Co.", "The easiest direction is [1 1 0.85]. Spins along [1 −1 0] cost 0.0237 meV per magnetic atom more, and along [−0.43 −0.43 1], the hardest, 0.1128. The barrier between the first two is K = 0.189 MJ/m³, to within about 0.031 from the k-points and how they are summed. The order has less symmetry than the crystal, and these directions are for one of its domains.", "In meV per magnetic atom, the energy along [1 −1 0] less that along [1 1 0.85] is made of +0.0086 from spin–orbit coupling in second variation with smearing, +0.0078 from removing the smearing and +0.0073 from the dipolar fields between the atoms (without a sample's shape). Half the change in each element's spin–orbit energy is Mn −0.0432, Co +0.0379, In +0.0147, C −0.0002. That splits what two elements cause together equally between them, and would add up to the first part if second order were exact. The shares leave out what removing the smearing adds, so they are at best a rough guide to which element causes the anisotropy.", "Orbital moments are means over a site's atoms, projected on orthogonalised (Löwdin) atomic orbitals, in second variation, and positive where parallel to the atom's spin.", "The elements' parts nearly cancel, so second variation may be far off a self-consistent result.", "The dipolar part is summed over the spin density of the run without spin–orbit coupling. It leaves out each atom's field on itself, taking an atom to be all the points that lie nearest to it. With touching spheres as the atoms, it would be +0.0056 meV per magnetic atom, in place of +0.0073.", "In its projected form, r²SCAN sees the spin density only along the direction that is being tested, so a tilt of the spins away from that direction has no exchange field. Symmetry lets the spins cant when they lie along some of these directions. The projected form leaves out the energy of that canting, which can exceed the whole anisotropy, and reverse its sign.", "The finest k-mesh has 2,688 points. The directions' energies are summed on it by tetrahedra, which have no smearing but converge more slowly with the k-mesh. The density, the spin and orbital moments and the elements' shares have a Gaussian smearing of 0.1 eV. The PAW data and the cutoff, of 561 eV, are the defaults of the DFT code.", "The remaining notes are on the crystal's structure and ground state.", "In its magnetic order, a distortion strains the crystal by up to 1.9%, which is averaged out in the structure that is given."]}, "run_times": {"this_property": ["r²SCAN single point (10 atoms, 336 k-points, spin-polarised): 33 s on 4 vCPUs (Intel Xeon).", "NumPy and SciPy, dipolar sum over the spin density: 5 s on 4 vCPUs (Intel Xeon).", "r²SCAN single point with force-theorem magnetic anisotropy, continued from the converged state (10 atoms, 336 k-points, 2,688-point k-mesh for the non-self-consistent bands, spin-polarised): 8.6 min on 4 vCPUs (Intel Xeon).", "Together these used 37 vCPU-minutes."]}}